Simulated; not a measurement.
{"formula": "Ba6AuGa2N", "space_group": "P2_1/c", "property": "electric field gradients and quadrupole couplings", "method": {"name": "r²SCAN", "program": "dft", "known_error": "These runs use the DFT code's usual PAW data, as the ground state did."}, "notes": ["The gradients are for atoms at rest. Vzz is the tensor's principal value of largest size. A coupling is the size of eQVzz/h, for the isotope's tabulated quadrupole moment Q (Stone, IAEA, INDC(NDS)-0833, 2021). A site's number counts its element's sites in the structure's order.", "Spin–orbit coupling is left out, which can move the gradients at and beside Au. In our tests it moved some heavy elements' by next to nothing, and Bi's in Bi₂Se₃ by over half.", "At Ba1, Ba2, Ba3, Ga and N, a coarser mesh of k-points may change the gradient by up to a quarter, or by 0.04 × 10²¹ V/m² where it is small.", "The gradients are those of the magnetic state, whose order, uneven filling of the orbitals or slight distortion can give a site a gradient or an asymmetry that the structure's symmetry forbids. Where it makes a site's atoms differ, the largest is given. An NQR line leaves out the hyperfine field of that order, which would split it.", "The remaining notes are on the crystal's structure and ground state.", "r²SCAN can give a metal moments that are too large, or that the real one lacks, and can choose the wrong order."], "caution": "Some of these results are doubtful; see the notes after them.", "structure": {"cell": {"a": 7.886, "b": 8.43, "c": 13.888, "beta": 124.31}, "sites": [["Ba", "4e", 0.1549, 0.169, 0.4441], ["Ba", "4e", 0.2855, 0.7122, 0.4478], ["Ba", "4e", 0.3759, 0.0296, 0.2725], ["Au", "2a", 0, 0, 0], ["Ga", "4e", 0.2244, 0.0821, 0.7526], ["N", "2d", 0.5, 0, 0.5]], "relaxed_in": "r²SCAN", "starting_structure": "a calculated one from the Alexandria database"}, "values": {"sites": {"Ba1": {"Vzz_1e21_V_per_m2": -12.1, "asymmetry": 0.25, "isotope": "137Ba", "quadrupole_coupling_size_MHz": 68.8, "highest_NQR_line_MHz": 34.7}, "Ba2": {"Vzz_1e21_V_per_m2": -13.8, "asymmetry": 0.51, "isotope": "137Ba", "quadrupole_coupling_size_MHz": 78.5, "highest_NQR_line_MHz": 40.9}, "Ba3": {"Vzz_1e21_V_per_m2": -14.1, "asymmetry": 0.53, "isotope": "137Ba", "quadrupole_coupling_size_MHz": 80.3, "highest_NQR_line_MHz": 41.9}, "Au": {"Vzz_1e21_V_per_m2": 4.63, "asymmetry": 0.53, "Vzz_axis": "at 40° to its shortest bond (to Ba)", "isotope": "197Au", "quadrupole_coupling_size_MHz": 61.3, "highest_NQR_line_MHz": 32.1}, "Ga": {"Vzz_1e21_V_per_m2": -1.89, "asymmetry": 0.83, "isotope": "69Ga", "quadrupole_coupling_size_MHz": 7.83, "highest_NQR_line_MHz": 4.34}, "N": {"Vzz_1e21_V_per_m2": -0.63, "asymmetry": 0.67, "isotope": "14N", "quadrupole_coupling_size_MHz": 0.313, "highest_NQR_line_MHz": 0.288}}}, "ground_state": {"method": "r²SCAN", "program": "dft", "energy_above_hull_meV_per_atom": 74, "magnetic_order": "ferromagnetic"}, "notes_on_the_results": {"notes": ["By Löwdin's projections in the DFT code, Au's d orbitals hold 9.73 electrons, and dxy + dx²−y² − (dxz + dyz)/2 − dz² is 0.00, with z along the axis of Vzz. These counts move charge from anions to cations, so they compare only between sites with like neighbours, and to about 0.03 electron. A positive imbalance makes Vzz more positive, but uneven p orbitals, which aren't counted, often outweigh it.", "The gradient at Au is less sure than the known error says. Those of linear gold(I) were 11 to 38% too small, and those of square-planar gold(III) up to 1.9 mm/s off, most of all where the measured one is near zero.", "Where the asymmetry is near 1, Vzz's sign and axis say little."]}, "run_times": {"this_property": ["r²SCAN single point with electric field gradients (20 atoms, 240 k-points, spin-polarised): 6.3 min on 16 vCPUs (Intel Xeon).", "r²SCAN single point with electric field gradients on a coarser k-mesh as a check (20 atoms, 120 k-points, spin-polarised): 8.3 min on 16 vCPUs (Intel Xeon).", "r²SCAN single point (20 atoms, 140 k-points, spin-polarised): 3.9 min on 16 vCPUs (Intel Xeon).", "Together these used 5.0 vCPU-hours."]}}